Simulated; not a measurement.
{"formula": "Sr2IrBiN", "space_group": "P4/mmm", "property": "electric field gradients and quadrupole couplings", "method": {"name": "r²SCAN+rVV10", "program": "dft", "known_error": "These runs use's own PAW data, which differ from the ground state's."}, "notes": ["Spin–orbit coupling is left out, which can move the gradients at and beside Ir and Bi. In our tests it moved some heavy elements' by next to nothing, and Bi's in Bi₂Se₃ by over half."], "caution": "Some of these results are doubtful; see the notes after them.", "values": {"sites": {"Sr": {"Vzz_1e21_V_per_m2": -2.96, "asymmetry": 0.92, "isotope": "87Sr", "quadrupole_coupling_size_MHz": 21.8, "highest_NQR_line_MHz": 3.37}, "Ir": {"Vzz_1e21_V_per_m2": -57.2, "asymmetry": 0.0, "isotope": "191Ir", "quadrupole_coupling_size_MHz": 1129, "highest_NQR_line_MHz": 564}, "Bi": {"Vzz_1e21_V_per_m2": 71.9, "asymmetry": 0.0, "Vzz_axis": "along c (towards a neighbouring Bi)", "isotope": "209Bi", "quadrupole_coupling_size_MHz": 734, "highest_NQR_line_MHz": 122}, "N": {"Vzz_1e21_V_per_m2": -6.0, "asymmetry": 0.0, "isotope": "14N", "quadrupole_coupling_size_MHz": 2.97, "highest_NQR_line_MHz": 2.23}}}, "structure": {"cell": {"a": 5.74, "c": 3.721}, "sites": [["Sr", "2e", 0, 0.5, 0.5], ["Ir", "1a", 0, 0, 0], ["Bi", "1c", 0.5, 0.5, 0], ["N", "1b", 0, 0, 0.5]], "relaxed_in": "r²SCAN+rVV10", "starting_structure": "a calculated one from the Alexandria database"}, "ground_state": {"method": "r²SCAN+rVV10", "program": "dft", "energy_above_hull_meV_per_atom": 67, "magnetic_order": "none"}, "notes_on_the_results": {"notes": ["The gradients are for atoms at rest. Vzz is the tensor's principal value of largest size. A coupling is the size of eQVzz/h, for the isotope's tabulated quadrupole moment Q (Stone, IAEA, INDC(NDS)-0833, 2021, and for Bi arXiv:2503.19488).", "By Löwdin's projections in the DFT code, Bi's p orbital along the axis of Vzz holds 1.03 electrons, and the two across it 1.31 each on average. These counts move charge from anions to cations, so they compare only between sites with like neighbours, and to about 0.03 electron. In our tests such counts followed large changes of a gradient, but not always those of about 10%.", "The gradient at Ir is less sure than the known error says.", "At Sr, Ir and N, a coarser mesh of k-points may change the gradient by up to a quarter, or by 0.04 × 10²¹ V/m² where it is small.", "Where the asymmetry is near 1, Vzz's sign and axis say little."]}, "run_times": {"this_property": ["r²SCAN+rVV10 single point with electric field gradients (5 atoms, 3,000 k-points): 77 s on 4 vCPUs (Intel Xeon).", "r²SCAN+rVV10 single point with electric field gradients on a coarser k-mesh as a check (5 atoms, 1,536 k-points): 24 s on 4 vCPUs (Intel Xeon).", "r²SCAN+rVV10 single point (5 atoms, 648 k-points): 19 s on 4 vCPUs (AMD EPYC).", "Together these used 8.0 vCPU-minutes."]}}